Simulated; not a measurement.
{"material": "Pm-3m TmMg(110) on Fm-3m HgPo(110)", "family": "joints between two conductors", "design": {"substrate": "HgPo", "film": "TmMg", "fit": 1}, "method": "One abrupt interface between two stoichiometric slabs in vacuum, at 0 K, with the film strained to the substrate. Indices are on the axes of each space group's standard setting. Each crystal was relaxed beforehand in r²SCAN+rVV10 in VASP. The learned potential PET-MAD ranked its faces and endings, and with D3 chose the arrangement, and but for magnetic metals and some other magnets set the film's thinning and inner displacements and each slab's far face, which DFT holds as they are. r²SCAN+rVV10 in our DFT code (PAW, 480 eV, dipole correction) relaxed up to 6 Å on each side of the interface, and the same atoms of each slab alone, for up to three pairs of endings. The values are those of the pair with the highest work of separation less the cost of its two cuts, which is the potential's less what the bare slabs gain in DFT. That pair's bare substrate is then looked up in a table, made once beforehand, of the slabs that this library's calculations relaxed for the same cut of that face. The lowest in the same cell and on the same k-mesh is taken, unless one on another mesh, or in a smaller cell that tiles this one, is clearly lower. Any with more paired anions is passed over. The table's slab is run as it stands, in this cell and on this k-mesh, and here it's 0.18 J/m² lower than the search's own. So the work of separation, the substrate's bare levels and the contact potential are that slab's. The bare film is the search's own, and may not be its lowest.", "check_against_measurements": {"summary": "The works were compared with published values for 30 pairs. The 6 pairs of solid elements, whose values rest on estimated surface energies, were 0.27 J/m² off (root mean square), but the 24 of a metal on a carbide, nitride or boride, mostly measured as liquid drops and then raised by 28% (the median by which the solid metals' calculated surface energies exceed their liquids' measured surface tensions), were 1.3 J/m² too high on average, and their differences hardly beat predicting none (1.15 against 1.26 J/m²). The work functions of 41 faces, nearly all of elements, were 0.31 eV off, and 0.11 eV too low on average. Works between other compounds, and the distance, are unchecked. About a fifth of the library was added after this comparison: most of its magnets, ordered alloys and semimetals, every crystal of over 24 atoms, and those with Pr, Nd or a noble gas.", "properties": {"work of separation": {"bar": "missed, with an error in a change of 1.18 J/m², against a bar of 0.45 and 1.44 for predicting no change", "least_change_taken_as_resolved": "1.45 J/m²"}, "contact potential": {"bar": "missed, with an error in a change of 0.41 eV, against a bar of 0.30 and 0.82 for predicting no change", "least_change_taken_as_resolved": "0.45 eV"}}}, "known_limit": "Where our DFT code holds a lanthanide's 4f shell in the core, it uses pslibrary's PAW files with an added f projector. That projector was set by agreement with VASP, so a repeat in VASP isn't wholly independent.", "warnings": ["The 4f electrons of Tm are held in the core, as for a trivalent atom, by pslibrary's PAW files with an added f projector that was set by agreement with VASP.", "Nothing tests how far the two crystals would react in time, or whether this interface could be grown. Other faces, endings or oxygen contents can give very different values."], "caution": "Some of these results are doubtful; see the notes after them.", "substrate": {"formula": "HgPo", "space_group": "Fm-3m", "lattice_lengths_A": [6.222, 6.222, 6.222], "face": "(110)", "cells_in_the_ending": 1, "outer_planes_before_relaxing": "HgPo, HgPo at 2.2 Å", "on_the_relaxed_bare_face": "each element's outermost atom lies at a depth of 0.0 Å for Po and 1.7 Å for Hg", "bare_work_function_eV": 4.41}, "film": {"formula": "TmMg", "space_group": "Pm-3m", "lattice_lengths_A": [3.736, 3.736, 3.736], "face": "(110)", "cells_in_the_ending": 1, "outer_planes_before_relaxing": "TmMg, TmMg at 2.6 Å", "on_the_relaxed_bare_face": "each element's outermost atom lies at a depth of 0.0 Å for Mg and 0.3 Å for Tm", "note": "The lattice lengths are the unstrained crystal's, and the bare levels the strained film's.", "bare_work_function_eV": 3.79}, "fit": "4 cells of TmMg(110) on 3 of HgPo(110), with [001] along [1-1-2], in 82.1 Å² and 76 atoms; the film is strained by +2.0% and +2.0% in the plane and −0.8% along its normal", "values": {"work_of_separation_J_per_m2": 2.21, "shortest_distance_across_A": 2.92, "contact_potential_eV": -0.63}, "standard_errors": {}, "definitions": {"work_of_separation_J_per_m2": "The energy to part the interface into two relaxed slabs, with the film still strained.", "shortest_distance_across_A": "The shortest distance between an atom of the substrate and one of the film.", "contact_potential_eV": "The film's work function less the substrate's, on the bare faces that join."}, "search": ["the learned potential PET-MAD, with D3's dispersion, relaxed 32 placings, and has a work of separation of 2.18 J/m² for this one, against its own bare slabs", "HgPo ends, before relaxing and in one cell of its face, in HgPo, HgPo at 2.2 Å", "TmMg ends, before relaxing and in one cell of its face, in TmMg, TmMg at 2.6 Å", "the potential has no spin, and was given Y in place of Tm"], "other_endings": [], "bonding": "shortest distance across 2.92 Å (Mg–Hg, the film's atom first); contacts within 1.17 times their covalent radii and 0.7 Å of both atoms' shortest: Mg–Hg 4.9 per nm² at 2.92–2.93 Å, Mg–Po 4.9 per nm² at 2.93–3.00 Å, Tm–Hg 7.3 per nm² at 2.95–3.24 Å, Tm–Po 7.3 per nm² at 2.99–3.16 Å", "structure": {"cell_A": [[4.4, 6.222, 0.0], [-8.8, 6.222, 0.0], [0.0, 0.0, 38.4]], "symbols": "Hg Po Hg Po Hg Po Hg Po Hg Po Hg Po Hg Po Hg Po Hg Po Hg Po Hg Po Hg Po Hg Po Hg Po Hg Po Hg Po Hg Po Hg Po Tm Mg Tm Mg Tm Mg Tm Mg Tm Mg Tm Mg Tm Mg Tm Mg Tm Mg Tm Mg Tm Mg Tm Mg Tm Mg Tm Mg Tm Mg Tm Mg Tm Mg Tm Mg Tm Mg Tm Mg", "substrate_atoms": 36, "positions_from_the_learned_potential_A": [[-2.22, 9.34, 7.25], [-2.23, 6.23, 7.19], [-4.42, 6.22, 9.27], [-4.42, 9.34, 9.51], [-2.21, 9.33, 11.6], [-2.19, 6.22, 11.59], [-4.4, 6.21, 13.74], [-4.4, 9.34, 13.76], [-2.23, 9.36, 15.82], [-2.18, 6.26, 16.17], [-4.37, 6.21, 18.26], [-4.42, 9.35, 18.39], [2.18, 3.12, 7.25], [-6.63, 6.23, 7.19], [4.38, 6.22, 9.27], [-0.02, 3.11, 9.51], [2.19, 3.11, 11.6], [-6.59, 6.22, 11.59], [-0.0, 0.01, 13.75], [-0.02, 3.12, 13.78], [-6.59, 9.3, 15.83], [-6.61, 6.22, 16.12], [-0.03, 0.04, 18.25], [0.12, 3.13, 18.22], [-2.22, 3.12, 7.25], [2.17, 6.23, 7.19], [-0.02, 6.22, 9.27], [-0.02, 9.34, 9.51], [-2.21, 3.11, 11.6], [2.21, 6.22, 11.59], [-0.0, 6.22, 13.74], [-4.37, 3.11, 13.77], [-2.21, 3.1, 15.92], [2.15, 6.2, 16.17], [-0.01, 6.24, 18.34], [-0.15, 9.36, 18.22], [-2.23, 7.8, 31.05], [1.07, 7.81, 31.21], [-0.04, 6.25, 28.54], [-1.13, 9.36, 28.45], [-2.24, 7.81, 25.83], [1.06, 7.81, 25.83], [-0.03, 6.25, 23.12], [-1.22, 9.2, 23.13], [-2.25, 7.75, 20.08], [1.1, 7.84, 20.54], [2.17, 4.69, 31.05], [-3.33, 10.92, 31.21], [-4.44, 9.36, 28.54], [3.27, 6.25, 28.45], [2.16, 4.7, 25.83], [-3.34, 10.92, 25.83], [-4.43, 9.36, 23.08], [3.19, 6.09, 23.15], [2.22, 4.74, 20.08], [-3.19, 11.11, 20.49], [-4.43, 4.69, 31.05], [-1.13, 4.69, 31.21], [-2.24, 3.14, 28.54], [-3.33, 6.25, 28.45], [-4.44, 4.7, 25.83], [-1.14, 4.7, 25.83], [-2.23, 3.14, 23.23], [-3.24, 6.41, 23.15], [-4.36, 4.65, 20.85], [-1.13, 4.64, 20.53], [-0.03, 1.58, 31.05], [-5.53, 7.81, 31.21], [-6.64, 6.25, 28.54], [1.07, 3.14, 28.45], [-0.04, 1.59, 25.83], [-5.54, 7.81, 25.83], [-6.63, 6.24, 23.22], [1.17, 3.29, 23.12], [-0.08, 1.6, 20.84], [-5.63, 7.59, 20.49]], "relaxed_positions_A": [[-2.22, 9.34, 7.25], [-2.23, 6.23, 7.19], [-4.42, 6.22, 9.27], [-4.42, 9.34, 9.51], [-2.21, 9.33, 11.6], [-2.19, 6.22, 11.59], [-4.42, 6.22, 13.74], [-4.41, 9.34, 13.74], [-2.25, 9.4, 15.79], [-2.16, 6.24, 16.16], [-4.23, 6.2, 18.3], [-4.42, 9.35, 18.49], [2.18, 3.12, 7.25], [-6.63, 6.23, 7.19], [4.38, 6.22, 9.27], [-0.02, 3.11, 9.51], [2.19, 3.11, 11.6], [-6.59, 6.22, 11.59], [0.03, 0.02, 13.74], [-0.02, 3.1, 13.75], [-6.58, 9.28, 15.79], [-6.62, 6.23, 16.29], [-0.19, 0.06, 18.29], [0.22, 3.16, 18.28], [-2.22, 3.12, 7.25], [2.17, 6.23, 7.19], [-0.02, 6.22, 9.27], [-0.02, 9.34, 9.51], [-2.21, 3.11, 11.6], [2.21, 6.22, 11.59], [0.0, 6.23, 13.68], [-4.4, 3.13, 13.75], [-2.21, 3.12, 15.89], [2.11, 6.23, 16.17], [-0.03, 6.24, 18.36], [-0.26, 9.33, 18.28], [-2.22, 7.79, 30.96], [1.09, 7.8, 31.13], [-0.02, 6.24, 28.46], [-1.12, 9.35, 28.37], [-2.23, 7.8, 25.74], [1.07, 7.8, 25.74], [-0.03, 6.24, 23.09], [-1.21, 9.21, 23.09], [-2.25, 7.76, 20.15], [1.09, 7.86, 20.52], [2.18, 4.68, 30.96], [-3.31, 10.91, 31.13], [-4.42, 9.35, 28.46], [3.28, 6.24, 28.37], [2.17, 4.69, 25.74], [-3.33, 10.91, 25.74], [-4.42, 9.36, 23.01], [3.22, 6.09, 23.12], [2.21, 4.73, 20.14], [-3.18, 11.14, 20.46], [-4.42, 4.68, 30.96], [-1.11, 4.68, 31.13], [-2.22, 3.13, 28.46], [-3.32, 6.24, 28.37], [-4.43, 4.69, 25.74], [-1.13, 4.69, 25.74], [-2.22, 3.13, 23.18], [-3.27, 6.4, 23.12], [-4.36, 4.66, 20.82], [-1.14, 4.62, 20.52], [-0.02, 1.57, 30.96], [-5.51, 7.8, 31.13], [-6.62, 6.24, 28.46], [1.08, 3.13, 28.37], [-0.03, 1.58, 25.74], [-5.53, 7.8, 25.74], [-6.62, 6.24, 23.15], [1.16, 3.28, 23.08], [-0.08, 1.6, 20.82], [-5.66, 7.57, 20.46]], "largest_force_eV_per_A": 0.03}, "notes_on_the_results": {"warnings": ["Alone, the slab of HgPo has rearranged, moving an atom of Po by 3.4 Å. Its bare levels are that slab's, and the work is measured against it.", "The method joins the film to the table's slab again only where under 0.5 J/m² of work is left, so this joined cell is the search's own, and may not be the lowest. A lower one would have a higher work, and could have another line-up and dipole.", "The comparison with measurements had each search's own bare slabs and joined cell, so it doesn't test a work that is found this way."]}, "run_times": ["structure search with the learned potential PET-MAD and D3 (76 atoms): 76 s on 16 vCPUs (AMD EPYC).", "r²SCAN+rVV10 relaxation of a slab in our DFT code, 2 runs (36 to 76 atoms): 266 to 1,328 s each on 16 vCPUs (Intel Xeon).", "r²SCAN+rVV10 single point of a slab in our DFT code, 2 runs (36 to 76 atoms): 270 to 634 s each on 16 vCPUs (Intel Xeon).", "r²SCAN+rVV10 relaxation of a slab in our DFT code (40 atoms): 79 s on 16 vCPUs (Intel Xeon).", "r²SCAN+rVV10 single point of a slab in our DFT code (40 atoms): 73 s on 16 vCPUs (Intel Xeon).", "r²SCAN+rVV10 single point of the table's slab in our DFT code (36 atoms): 223 s on 16 vCPUs (Intel Xeon)."]}